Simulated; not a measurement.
{"series": "Cu(hfac)2* → Cu(hfac)* + hfac* (hfac is hexafluoroacetylacetonate, C5HO2F6), on the clean faces of conductors", "what_changes": "the face", "about": "These values are gathered from the members' own records, and the series may have further members that aren't given here. A pair of members is compared in the methods that have both. The methods disagree on it if two put it in opposite orders, each by more than any stated margin, and it's otherwise too close to tell if one is within that margin. Signs are counted likewise. A percentage is null where the mean size is within the margin. Agreement between methods doesn't show that they're right.", "quantities": [{"quantity": "the reaction's energy, in eV", "methods_and_checks": ["Plane-wave PAW DFT. rev-vdW-DF2 made the structures and vibrations, from starts that learned potentials proposed, and r²SCAN+rVV10, optB88-vdW and RPBE are single points on those structures. optB88-vdW is close kin to rev-vdW-DF2, so their agreement shows little, and RPBE has no dispersion, so it binds large fragments too weakly. A star marks what is adsorbed. Each fragment is alone in its cell on a clean face, where a film that grows is crowded and rough. Energies are electronic, with no zero-point energy unless they say so. Against 9 binding energies of H, O and small molecules on Ru, Rh and Ir, derived from measurements, the mean absolute error was 0.33 eV (29% of the mean size) in rev-vdW-DF2, 0.49 (43%) in r²SCAN+rVV10, 0.33 (29%) in optB88-vdW and 0.29 (25%) in RPBE. In rev-vdW-DF2, all of them were too strong. RPBE's error is mostly that of NH₃ and two alkanes, which it binds too weakly or not at all. In rev-vdW-DF2, 7 differences between them of over 0.2 eV (0.61 on average) were 25% off, and 100% had the right sign. So rev-vdW-DF2 missed our pass mark (0.2 eV and 25%, with differences under 50% off and 85% right in sign). Trends between faces are barely tested. No measured case had a halogen, a precursor or a large ligand, or was on Mo or a compound. In all 26 whole reactions that were checked against tabulated enthalpies (of metal halides, carbonyls and RuO₄), all four methods put the way from the gaseous precursor to the film too far uphill, by a mean 1.6 to 1.9 eV a molecule (47% to 57% of the mean size). Their spread doesn't show this error, and how it's shared among the steps is unknown."], "members": [{"member": "Cu(111)", "rev-vdW-DF2": 0.04, "r²SCAN+rVV10": -0.01, "optB88-vdW": 0.16, "RPBE": -0.17}, {"member": "η₂-CuAl(001)", "rev-vdW-DF2": -1.48, "r²SCAN+rVV10": -1.35, "optB88-vdW": -1.54, "RPBE": -1.23}, {"member": "θ-CuAl₂(001)", "note": "hfac* moves an atom of the slab by 0.89 Å, so it doesn't simply lie on the face as that was cut.", "rev-vdW-DF2": -1.25, "r²SCAN+rVV10": -0.97, "optB88-vdW": -1.3, "RPBE": -1.08}, {"member": "θ-CuAl₂(101)", "note": "hfac* moves an atom of the slab by 0.81 Å, so it doesn't simply lie on the face as that was cut.", "rev-vdW-DF2": -1.54, "r²SCAN+rVV10": -1.68, "optB88-vdW": -1.48, "RPBE": -0.45}], "agreement": {"margin": 0.05, "all methods but RPBE": {"on_each_member's_sign": {"agree": 3, "disagree": 0, "too_close_to_tell": 1}, "on_each_pair's_order": {"agree": 5, "disagree": 1}}, "all methods": {"on_each_member's_sign": {"agree": 3, "disagree": 1}, "on_each_pair's_order": {"agree": 4, "disagree": 2}}, "r²SCAN+rVV10 against rev-vdW-DF2": {"on_each_member's_sign": {"agree": 3, "disagree": 0, "too_close_to_tell": 1}, "on_each_pair's_order": {"agree": 6, "disagree": 0}, "mean_difference": 0.055, "mean_absolute_difference_as_percent_of_the_mean_size": 13.9, "mean_absolute_difference_in_changes_between_members_as_percent_of_their_mean_size": 29.0}, "optB88-vdW against rev-vdW-DF2": {"on_each_member's_sign": {"agree": 3, "disagree": 0, "too_close_to_tell": 1}, "on_each_pair's_order": {"agree": 5, "disagree": 1}, "mean_difference": 0.0175, "mean_absolute_difference_as_percent_of_the_mean_size": 6.7, "mean_absolute_difference_in_changes_between_members_as_percent_of_their_mean_size": 13.1}, "RPBE against rev-vdW-DF2": {"on_each_member's_sign": {"agree": 3, "disagree": 0, "too_close_to_tell": 1}, "on_each_pair's_order": {"agree": 4, "disagree": 2}, "mean_difference": 0.325, "mean_absolute_difference_as_percent_of_the_mean_size": 39.9, "mean_absolute_difference_in_changes_between_members_as_percent_of_their_mean_size": 80.1}}}, {"quantity": "the barrier, as the rise from the reactants to the highest of them, the top and the products, in eV", "methods_and_checks": ["Plane-wave PAW DFT. rev-vdW-DF2 made the structures and vibrations, from starts that learned potentials proposed, and r²SCAN+rVV10, optB88-vdW and RPBE are single points on those structures. optB88-vdW is close kin to rev-vdW-DF2, so their agreement shows little, and RPBE has no dispersion, so it binds large fragments too weakly. A star marks what is adsorbed. Each fragment is alone in its cell on a clean face, where a film that grows is crowded and rough. Energies are electronic, with no zero-point energy unless they say so. Against 15 barriers of small molecules on Ru, Rh, Ir and NiAl, derived from measurements (three are those of functionals that match molecular beams, one of them RPBE), the mean absolute error was 0.41 eV (46% of the mean size) in rev-vdW-DF2, 0.50 (55%) in r²SCAN+rVV10, 0.35 (39%) in optB88-vdW and 0.16 (18%) in RPBE. On average rev-vdW-DF2 put the 7 from the gas 0.56 eV (77%) too low, the 5 splittings on the surface 0.29 eV (31%) too low and the 3 recombinations 0.28 eV (22%) too high. In rev-vdW-DF2, 29 differences between them of over 0.2 eV (0.87 on average) were 58% off, and 86% had the right sign. So rev-vdW-DF2 missed our pass mark (0.2 eV and 25%, with differences under 50% off and 85% right in sign). RPBE met it. Trends between faces are barely tested. No measured case had a halogen, a precursor or a large ligand, or was on Mo or a silicide. In all 26 whole reactions that were checked against tabulated enthalpies (of metal halides, carbonyls and RuO₄), all four methods put the way from the gaseous precursor to the film too far uphill, by a mean 1.6 to 1.9 eV a molecule (47% to 57% of the mean size). Their spread doesn't show this error, and how it's shared among the steps is unknown."], "members": [{"member": "Cu(111)", "rev-vdW-DF2": 0.1, "r²SCAN+rVV10": 0.11, "optB88-vdW": 0.16, "RPBE": 0.04}, {"member": "η₂-CuAl(001)", "note": "The Cu–O distance is already 2.43 Å in the minimum before this saddle, which is past what counts as a bond. On PET-MAD the molecule broke as it landed in 43 of 112 tries, so it probably also has a faster way to split than this one.", "rev-vdW-DF2": 0.28, "r²SCAN+rVV10": 0.53, "optB88-vdW": 0.2, "RPBE": 0.13}, {"member": "θ-CuAl₂(001)", "note": "hfac* moves an atom of the slab by 0.89 Å, so it doesn't simply lie on the face as that was cut. On PET-MAD the molecule broke as it landed in 41 of 112 tries, so it probably also has a faster way to split than this one.", "r²SCAN+rVV10": 0.54, "optB88-vdW": 0.29, "RPBE": 0.29}, {"member": "θ-CuAl₂(101)", "note": "In DFT a rough band between a minimum of the reactants and one of the products showed no saddle above both, so the top is the highest minimum on it. Further bonds part past its top. hfac* moves an atom of the slab by 0.81 Å, so it doesn't simply lie on the face as that was cut. The top had the program's warning on its electronic state: changed order. On PET-MAD the molecule broke as it landed in 22 of 112 tries, so it probably also has a faster way to split than this one.", "rev-vdW-DF2": 0.0, "r²SCAN+rVV10": 0.03, "optB88-vdW": 0.0, "RPBE": 0.19}]}]}